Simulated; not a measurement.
{"title": "The residual resistivity of IrSi (MnP type) with vacancies on sites of Si, 6.0 for each 100 of all its sites, which is 12% of its Si sites", "composition, at.%": {"Si": 46.8, "Ir": 53.2}, "the perfect crystal": "IrSi (MnP type), Pnma (62)", "series": ["The residual resistivity of IrSi (MnP type) with vacancies on sites of Si", "The residual resistivity of IrSi (MnP type) with defects, about 6 for each 100 of all the crystal's sites", "The residual resistivity of silicides with vacancies on sites of Si, about 6 for each 100 of all the crystal's sites"], "method": "The Kubo–Greenwood formula, summed by our own script on the levels and velocities of plane-wave PAW DFT in VASP 6.6.1, in r²SCAN, PBEsol and LDA, all on structures that PBEsol relaxed at 400 eV on 2×2×2 k-points. Each method has one self-consistent run on each cell, on 8 other inequivalent k-points, at 400 eV, with a Gaussian smearing of 0.1 eV and the PBE PAW datasets Si and Ir. The runs have no spin, and no moments were tried. A periodic cell conducts perfectly by itself, so each one's conductivity, as a mean over directions, was summed with an added scattering rate η of 0.1 to 0.5 eV (a Lorentzian's half width), and fitted to 1/(ρ + aη) + cη. The result is the cells' mean ρ, and the extrapolation is our own. The atoms are at rest, so it leaves out phonons, as well as grain boundaries, surfaces, spin–orbit coupling and localisation beyond the cell.", "structures found by": "Three supercells of different shapes each had 100 Si and 100 Ir sites. In each, 12 random Si atoms were taken out. Each cell was shaken and relaxed on the learned potential PET-MAD, and PBEsol then relaxed its atoms and its cell. The disorder is frozen in, and wasn't annealed. We didn't calculate whether the crystal would hold so much, or would hold it in this form, so a real film may instead have other defects, clusters or a second phase.", "our tests": "We compared about 680 of our results with about 3 defects for each 100 sites, in PBEsol, with the dilute limit by another method and program, which they needn't match exactly. In hosts with ample carriers, about 530 defects with no spin gave a median of 0.99 times that limit, with four fifths between 0.78 and 1.22 times, and all between 0.3 and 2.5. Another 70 weak scatterers, whose limit is under 5 µΩ·cm, gave 0.8 to 2.3 times, and 34 that were run with spin 0.2 to 1.9. In semimetals and other hosts with few carriers, 46 gave 0.1 to 3.3 times. That leaves out the cases that we call unresolved and ten whose guests lay in another place, and no larger amount was compared. The functionals share these errors, so their spread is no bound on them.", "lab check": "This method narrowly passed its lab check on crystals. r²SCAN (or PBEsol, for three with moments) was off by a factor of 1.32 on average, where our limit for passing is 1.35, against the measured residual resistivities of 21 crystals with 2 to 26% of vacancies or solutes. It gave 0.6 to 1.3 times the measured value, but 3.5 times for one nitride whose perfect crystal is unstable. It put in the right order all ten pairs that differ only in amount, and whose measured values differ by over 20%. None had interstitials or exchanged atoms, and none was of NiAl, TiN, Ru, Mo, Rh or Ir.", "doubts": ["Some of these results are doubtful; see the notes after them."], "results": {"r²SCAN": {"the residual resistivity, in µΩ·cm": 217, "the same from each cell alone, µΩ·cm": [237, 200, 212], "the same from η of 0.2 to 0.6 eV, µΩ·cm": 229, "the same for the perfect crystal, which should give zero, µΩ·cm": 1.8, "states at the Fermi level, per eV and atom": 0.27, "the perfect crystal's states there": 0.33}, "PBEsol": {"the residual resistivity, in µΩ·cm": 198, "the same from each cell alone, µΩ·cm": [213, 185, 195], "the same from η of 0.2 to 0.6 eV, µΩ·cm": 210, "the same for the perfect crystal, which should give zero, µΩ·cm": 2.3, "states at the Fermi level, per eV and atom": 0.29, "the perfect crystal's states there": 0.36}, "LDA": {"the residual resistivity, in µΩ·cm": 193, "the same from each cell alone, µΩ·cm": [206, 182, 192], "the same from η of 0.2 to 0.6 eV, µΩ·cm": 206, "the same for the perfect crystal, which should give zero, µΩ·cm": 2.3, "states at the Fermi level, per eV and atom": 0.3, "the perfect crystal's states there": 0.36}}, "the methods' range, as % of their mean": 12, "the resistivity over the number of defects for each 100 of all the sites, µΩ·cm": {"r²SCAN": 36, "PBEsol": 33, "LDA": 32}, "each element's rough share of the states at the Fermi level within the atoms' spheres, in r²SCAN, %": {"Si": 11, "Ir": 89}, "the relaxed cells, in PBEsol": {"density, g/cm³": 13.5, "the perfect crystal's density, g/cm³": 13.0, "swelling over the perfect crystal with as many sites, % by volume (unsure by 0.5 points or more)": -5.1, "the largest principal strain of any cell against the perfect crystal, at equal volumes, % (unsure by up to 2 points)": 8.2, "rms move of the atoms from their sites, Å": 0.13, "shortest and typical distance from an atom of the first element to the nearest of the second, Å": {"Si–Si": [2.54, 2.65], "Si–Ir": [2.31, 2.39], "Ir–Ir": [2.68, 2.86]}}, "the first cell": {"vectors, Å": [[-5.667, -2.901, 12.838], [-5.669, 11.757, 0.038], [-11.301, -5.881, -6.425]], "atoms, Å": [["Si", -10.39, -2.32, -2.93], ["Si", -12.4, -3.7, 9.38], ["Si", -15.25, -3.7, 6.78], ["Si", -10.25, 0.71, -2.86], ["Si", -12.35, -0.71, 9.4], ["Si", -7.42, 0.72, -0.38], ["Si", -15.21, -0.68, 6.78], ["Si", -15.9, 0.76, 3.58], ["Si", -12.38, 2.21, 2.88], ["Si", -13.08, 0.79, 6.15], ["Si", -15.17, 2.1, 0.38], ["Si", -10.27, 3.68, -2.87], ["Si", -12.37, 2.29, 9.37], ["Si", -15.18, 2.35, 6.82], ["Si", -15.9, 3.68, 3.61], ["Si", -12.35, 5.22, 2.81], ["Si", -13.15, 3.84, 6.17], ["Si", -15.21, 5.18, 0.35], ["Si", -10.18, 6.66, -2.83], ["Si", -12.25, 5.33, 9.38], ["Si", -7.38, 6.69, -0.38], ["Si", -10.26, -5.19, 3.56], ["Si", -12.38, 8.2, 2.8], ["Si", -13.2, 6.52, 6.14], ["Si", -9.45, -3.5, 0.27], ["Si", -10.25, -5.08, 9.96], ["Si", -12.15, 8.04, 9.44], ["Si", -9.56, -3.79, 6.75], ["Si", -10.28, -2.21, 3.58], ["Si", -6.7, -0.7, 2.78], ["Si", -7.45, -2.22, 6.07], ["Si", -9.47, -0.78, 0.27], ["Si", -10.24, -2.23, 10.1], ["Si", -6.62, -0.91, 9.35], ["Si", -1.97, 0.53, -0.24], ["Si", -9.54, -0.74, 6.8], ["Si", -10.25, 0.78, 3.54], ["Si", -6.72, 2.23, 2.81], ["Si", -7.42, 0.78, 6.12], ["Si", -9.43, 2.34, 0.28], ["Si", -10.24, 0.73, 10.04], ["Si", -6.72, 2.22, 9.33], ["Si", -7.5, 0.54, 12.55], ["Si", -9.54, 2.26, 6.79], ["Si", -10.27, 3.73, 3.53], ["Si", -6.72, 5.25, 2.8], ["Si", -7.39, 3.77, 6.12], ["Si", -9.44, 5.15, 0.32], ["Si", -10.22, 3.83, 10.1], ["Si", -18.03, -0.68, 2.93], ["Si", -18.79, -2.08, 6.05], ["Si", -9.56, 5.23, 6.77], ["Si", -10.21, 6.7, 3.47], ["Si", -7.39, 6.67, 6.14], ["Si", -9.39, 8.37, 0.25], ["Si", -18.1, 2.18, 2.99], ["Si", -9.59, 8.1, 6.73], ["Si", -4.55, -2.14, 3.44], ["Si", -18.09, 5.19, -3.56], ["Si", -18.72, 3.68, -0.26], ["Si", -18.08, 5.11, 2.97], ["Si", -18.79, 3.51, 6.1], ["Si", -3.92, -0.77, 6.78], ["Si", -4.57, 0.81, 3.49], ["Si", -13.09, -5.08, -0.3], ["Si", -15.96, -5.27, 3.61], ["Si", -12.41, -3.66, 2.89], ["Si", -13.08, -5.22, 6.11], ["Si", -15.22, -3.56, 0.35], ["Si", -4.6, 3.72, 3.45], ["Si", -12.42, -0.85, -3.61], ["Si", -13.19, -2.1, -0.29], ["Si", -3.87, 5.04, 0.39], ["Si", -15.91, -2.17, 3.57], ["Si", -12.35, -0.71, 2.91], ["Si", -13.09, -2.21, 6.13], ["Si", -15.99, 0.87, -2.96], ["Si", -12.38, 2.22, -3.52], ["Si", -13.18, 0.6, -0.28], ["Si", -15.12, 2.37, -6.13], ["Si", -16.06, 3.61, -2.88], ["Si", -12.39, 5.13, -3.5], ["Si", -13.11, 3.69, -0.33], ["Si", -20.9, 2.12, 6.77], ["Si", -10.37, -5.01, -2.93], ["Si", -12.36, 8.05, -3.48], ["Si", -13.1, 6.74, -0.34], ["Si", -15.21, -6.68, 6.72], ["Ir", -11.29, -5.1, 7.78], ["Ir", -11.38, -0.78, -1.33], ["Ir", -14.13, -5.18, 8.32], ["Ir", -8.6, -0.81, -1.92], ["Ir", -11.3, -2.2, 7.83], ["Ir", -11.37, 2.18, -1.29], ["Ir", -14.12, -2.2, 8.31], ["Ir", -8.57, 2.23, -1.92], ["Ir", -11.25, 0.75, 1.31], ["Ir", -17.0, 2.22, 5.16], ["Ir", -14.06, 0.71, 1.96], ["Ir", -14.14, 2.27, 4.58], ["Ir", -11.27, 0.77, 7.79], ["Ir", -11.36, 5.17, -1.29], ["Ir", -14.08, 0.76, 8.36], ["Ir", -8.54, 5.12, -1.87], ["Ir", -11.3, 3.69, 1.31], ["Ir", -17.01, 5.11, 5.16], ["Ir", -14.11, 3.67, 1.88], ["Ir", -14.12, 5.16, 4.42], ["Ir", -11.27, 3.76, 7.78], ["Ir", -11.34, 8.11, -1.28], ["Ir", -14.04, 3.79, 8.36], ["Ir", -8.49, 8.17, -1.94], ["Ir", -11.25, 6.69, 1.27], ["Ir", -11.36, -3.7, 5.14], ["Ir", -14.13, 6.71, 1.88], ["Ir", -8.53, -3.71, 4.52], ["Ir", -11.33, 6.67, 7.63], ["Ir", -5.75, -0.78, -1.26], ["Ir", -14.08, 6.61, 8.36], ["Ir", -8.48, -3.69, 10.83], ["Ir", -5.56, -2.15, 1.25], ["Ir", -11.32, -0.71, 5.15], ["Ir", -8.52, -2.13, 1.99], ["Ir", -8.51, -0.67, 4.55], ["Ir", -5.69, -2.26, 7.65], ["Ir", -5.71, 2.17, -1.27], ["Ir", -8.47, -2.26, 8.28], ["Ir", -8.47, -0.79, 10.86], ["Ir", -5.55, 0.75, 1.3], ["Ir", -11.34, 2.27, 5.12], ["Ir", -8.47, 0.76, 1.87], ["Ir", -8.53, 2.26, 4.57], ["Ir", -5.65, 0.7, 7.77], ["Ir", -5.68, 5.15, -1.31], ["Ir", -8.45, 0.76, 8.33], ["Ir", -8.5, 2.15, 11.01], ["Ir", -5.64, 3.7, 1.32], ["Ir", -11.34, 5.21, 5.05], ["Ir", -8.51, 3.7, 1.98], ["Ir", -8.53, 5.24, 4.53], ["Ir", -16.94, -2.2, 1.37], ["Ir", -11.38, 5.32, 11.58], ["Ir", -8.47, 3.75, 8.36], ["Ir", -19.86, -0.58, 4.53], ["Ir", -5.57, 6.68, 1.23], ["Ir", -11.39, 8.14, 5.0], ["Ir", -8.41, 6.68, 1.81], ["Ir", -8.51, 8.15, 4.57], ["Ir", -16.91, 0.78, 1.41], ["Ir", -11.48, 8.0, 11.69], ["Ir", -8.48, 6.67, 8.34], ["Ir", -19.97, 2.16, 4.56], ["Ir", -5.69, 9.52, 1.38], ["Ir", -5.7, -0.69, 5.04], ["Ir", -8.43, 9.57, 1.97], ["Ir", -2.87, -0.68, 4.56], ["Ir", -16.92, 3.68, 1.41], ["Ir", -17.05, -6.74, 5.14], ["Ir", -19.79, 3.63, 1.94], ["Ir", -14.21, -6.63, 4.56], ["Ir", -11.26, -5.18, -5.17], ["Ir", -5.72, 2.27, 5.09], ["Ir", -2.75, 0.85, 1.97], ["Ir", -14.19, -3.62, -1.84], ["Ir", -11.29, -5.16, 1.37], ["Ir", -17.02, -3.65, 5.1], ["Ir", -14.15, -5.16, 1.92], ["Ir", -14.19, -3.7, 4.57], ["Ir", -11.25, -2.3, -5.15], ["Ir", -5.7, 5.21, 5.02], ["Ir", -14.03, -2.34, -4.55], ["Ir", -14.17, -0.72, -2.01], ["Ir", -11.3, -2.16, 1.35], ["Ir", -16.99, -0.72, 5.13], ["Ir", -14.1, -2.16, 1.95], ["Ir", -14.13, -0.69, 4.57], ["Ir", -16.95, -2.16, 7.74], ["Ir", -16.95, 2.21, -1.18], ["Ir", -14.09, 0.79, -4.56], ["Ir", -14.17, 2.16, -1.84], ["Ir", -16.92, 0.79, 7.78], ["Ir", -17.03, 5.18, -1.29], ["Ir", -14.16, 3.69, -4.36], ["Ir", -14.22, 5.18, -1.85], ["Ir", -16.93, 3.67, 7.8], ["Ir", -11.34, -3.65, -1.19], ["Ir", -14.13, 6.55, -4.49], ["Ir", -8.56, -3.63, -1.94]]}, "notes_on_the_results": {"doubts": ["In our other runs, in r²SCAN and PBEsol, this crystal distorted throughout a point defect's cell, so part of the value may come from the host's own distortion.", "A cell changed its shape by 8%, which a film's surroundings might not allow. So it may no longer have the named structure."]}, "run_times": ["relaxations with the learned potential PET-MAD, and not DFT, 4 runs (188 to 200 atoms): 21 to 49 s each on 4 vCPUs (AMD EPYC, Intel Xeon).", "PBEsol relaxation, in VASP, 4 runs (188 to 200 atoms): 1,617 to 2,811 s each on 32 vCPUs (AMD EPYC, Intel Xeon).", "r²SCAN single point with optical matrix elements, in VASP, 6 runs (188 to 200 atoms): 1,287 to 3,504 s each on 32 vCPUs (AMD EPYC, Intel Xeon).", "PBEsol single point with optical matrix elements, in VASP, 6 runs (188 to 200 atoms): 1,130 to 2,555 s each on 32 vCPUs (AMD EPYC, Intel Xeon).", "LDA single point with optical matrix elements, in VASP, 6 runs (188 to 200 atoms): 1,239 to 2,415 s each on 32 vCPUs (AMD EPYC, Intel Xeon)."]}